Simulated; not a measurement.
{"formula": "Li3AlF6", "space_group": "Pna2_1", "property": "point defect", "of": {"defect": "Be on Al's site"}, "method": {"name": "HSE06 supercell at one k-point, with the atoms held where r²SCAN left them after a search in PBEsol, and corrected for its size", "program": "VASP 6.6.1, with our DFT code for the band gap and the permittivities, and pydefect 0.10.1 for the correction", "known_error": "Only two deep acceptors' levels were checked, which were 0.06 and 0.13 eV deeper than measured; it binds localised holes less deeply than our study in r²SCAN, by up to 2 eV in the widest gaps."}, "notes": ["Charges from +1 to −1 were calculated, in a supercell of 80 atoms whose images lie 9.5 Å apart. There, at one mean-value k-point, away from Γ, VASP relaxed ten defect structures with PBEsol, and then, with r²SCAN, the best at each charge that the defect held. A relaxation stops, often at its first step in the second functional, once it is predicted to gain under 4 meV more in the first or 8 meV in the second, and that gain is counted. One that runs out of steps may have up to 50 meV left. The size correction (after Kumagai and Oba) uses a static permittivity of 6.8 to 7.7 by axis.", "Only the nearest neighbours are listed, so longer bonds may be left out.", "The remaining notes are on the crystal's structure and ground state.", "The gap of a halide in r²SCAN is typically 25 to 35% too narrow, by our tests."], "caution": "Some of these results are doubtful; see the notes after them.", "structure": {"cell": {"a": 9.433, "b": 8.188, "c": 4.853}, "sites": [["Li", "4a", 0.1041, 0.0474, 0], ["Li", "4a", 0.1253, 0.6452, 0.4892], ["Li", "4a", 0.1464, 0.4517, 0.994], ["Al", "4a", 0.1285, 0.2597, 0.496], ["F", "4a", 0.0127, 0.4101, 0.6645], ["F", "4a", 0.0241, 0.257, 0.1847], ["F", "4a", 0.0279, 0.0971, 0.6445], ["F", "4a", 0.2255, 0.4334, 0.356], ["F", "4a", 0.237, 0.2659, 0.8009], ["F", "4a", 0.2458, 0.1173, 0.3221]], "relaxed_in": "r²SCAN", "starting_structure": "a calculated one from the Materials Project"}, "values": {"host_band_gap_eV": 10.7, "stable_charges": [0, -1], "further_charges_may_be_stable": true, "transition_levels": [{"charges": "0/-1", "above_valence_band_eV": 1.79, "below_conduction_band_eV": 8.91}]}, "ground_state": {"method": "r²SCAN", "program": "our DFT code", "energy_above_hull_meV_per_atom": 0, "magnetic_order": "none"}, "notes_on_the_results": {"notes": ["VASP then ran HSE06 on two of the defect's structures and on the perfect cell, with the atoms held. Those are the states that were stable in r²SCAN or might become so, and the hybrid hasn't tested any other charge. The valence-band top is the perfect cell's highest level, moved by r²SCAN's step from its k-point to the true top, and the gap of 10.7 eV is HSE06's by our DFT code.", "As the Fermi level rises through the gap, the defect's charge goes from 0 to −1. (0/−1) lies 1.79 eV above the valence-band top and 8.91 eV below the conduction-band bottom. No positive state was found to be stable in the gap (but no starting structure put a second hole into the first one's distortion).", "Counting from the valence-band top, the study from r²SCAN's energies, in the same gap, has (0/−1) at 3.97 eV. That study's energy at a charge of 0 isn't plain r²SCAN's, whose self-interaction tends to spread a carrier. The trapped hole's energy is taken from its orbital, as calculated in the same structure without that carrier.", "At a charge of −1, it has 6 F at 1.68 to 1.92 Å, where Al had 6 F at 1.79 to 1.84 Å. At a charge of 0, with one unpaired electron and 82% of the atoms' spin on one F, it has 4 F at 1.55 to 1.62 Å, where Al had 6 F at 1.79 to 1.84 Å (of which 2 F are now 2.49 to 2.72 Å away), and lies 0.6 Å off the site.", "With self-interaction taken out, the study in r²SCAN traps a hole 3.97 eV from the valence-band top, at a charge of 0. Methods can differ by half an eV or more on such a carrier, even on one structure.", "HSE06 often makes so wide a gap too narrow, by a few tenths of an eV or, in the widest, by over 2 eV, so levels may lie further from one edge or both than is given, and one just inside the true gap may be missed.", "Another form of this crystal is 2 meV per atom lower, so this one may be unstable to a distortion that this supercell can't hold."]}, "run_times": {"this_property": ["Our DFT code, r²SCAN single point (40 atoms, 45 k-points): 24 s on 4 vCPUs (Intel Xeon).", "Our DFT code, HSE06 single point (40 atoms, 16 k-points): 1.8 min on 16 vCPUs (AMD EPYC).", "Our DFT code, r²SCAN single point with band energies (40 atoms, 54 k-points, bands at 4 k-points): 10 s on 16 vCPUs (AMD EPYC).", "Our DFT code, r²SCAN DFPT Γ-point phonons, permittivity and Born charges with their ground state (40 atoms, 45 k-points, further k-points of its own for the field's response): 2.6 min on 16 vCPUs (AMD EPYC).", "pydefect, finite-size charge corrections, 20 runs: 2 to 4 s each on 4 vCPUs, summing to 48 s.", "Its runs, timed or not, include those on the perfect crystal, and the semilocal search for the defect's structures."]}}